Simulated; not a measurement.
{"formula": "CoSnF4", "space_group": "P-1", "property": "infrared spectrum", "method": {"name": "r²SCAN+U (U = 2.3 eV on Co), from the harmonic vibrations at Γ and the Born charges, with those charges from Berry phases, and with the electronic permittivity in HSE06", "program": "dft", "known_error": "In our tests of r²SCAN on 200 measured infrared and Raman lines of 41 crystals, half of the frequencies were within 1.6% and nine in ten within 7%, soft ones worst, but no intensity was compared with a measurement; none of those tests was on a magnet."}, "notes": ["In our tests HSE06's electronic permittivity was 5% below the measured one in MnO, and 7 to 25% below PBEsol+U's in four oxides.", "By symmetry, the optical modes are 15Ag, seen in Raman spectra alone; and 18Au, seen in infrared spectra alone.", "Only a few kinds of bond are examined in naming a mode's motion, so it may also stretch others.", "The lines are at their harmonic, transverse frequencies. Stability away from Γ wasn't calculated. Intensities are areas, averaged over directions and for a mole of the formula as it's written. A relative one has the largest as 100, and is null where symmetry forbids the line. Only the main shares of the kinetic energy are given.", "The values leave out spin–orbit coupling.", "The remaining notes are on the crystal's structure and ground state.", "In our tests on five chlorides and bromides, the gap in r²SCAN with a U was up to 1.5 eV too narrow. We have tested no fluoride, whose gap may be several eV too narrow.", "r²SCAN+U can choose the wrong magnetic order, or give one to a crystal that really has none."], "values": {"infrared_active_lines": 18, "strongest_line_cm-1": 388, "its_intensity_km_per_mol": 251, "total_intensity_km_per_mol": 1868, "highest_polar_longitudinal_frequency_cm-1": 514, "lines": [{"frequency_cm-1": 57, "symmetry": "Ag", "relative_intensity": null, "raman_active": true, "kinetic_energy": "Sn 92%"}, {"frequency_cm-1": 63, "symmetry": "Au", "relative_intensity": 69, "raman_active": false, "kinetic_energy": "Sn 49%, F 28%, Co 23%", "motion": "stretches Sn–F"}, {"frequency_cm-1": 80, "symmetry": "Au", "relative_intensity": 36, "raman_active": false, "kinetic_energy": "Sn 38%, F 35%, Co 27%"}, {"frequency_cm-1": 89, "symmetry": "Ag", "relative_intensity": null, "raman_active": true, "kinetic_energy": "F 71%, Sn 29%"}, {"frequency_cm-1": 117, "symmetry": "Ag", "relative_intensity": null, "raman_active": true, "kinetic_energy": "Sn 61%, F 39%"}, {"frequency_cm-1": 119, "symmetry": "Au", "relative_intensity": 21, "raman_active": false, "kinetic_energy": "F 73%, Co 24%"}, {"frequency_cm-1": 131, "symmetry": "Ag", "relative_intensity": null, "raman_active": true, "kinetic_energy": "Sn 62%, F 38%"}, {"frequency_cm-1": 138, "symmetry": "Au", "relative_intensity": 54, "raman_active": false, "kinetic_energy": "F 48%, Sn 29%, Co 24%"}, {"frequency_cm-1": 140, "symmetry": "Ag", "relative_intensity": null, "raman_active": true, "kinetic_energy": "F 87%"}, {"frequency_cm-1": 149, "symmetry": "Au", "relative_intensity": 5, "raman_active": false, "kinetic_energy": "F 59%, Co 36%"}, {"frequency_cm-1": 162, "symmetry": "Ag", "relative_intensity": null, "raman_active": true, "kinetic_energy": "F 94%"}, {"frequency_cm-1": 185, "symmetry": "Au", "relative_intensity": 9, "raman_active": false, "kinetic_energy": "F 63%, Co 35%"}, {"frequency_cm-1": 196, "symmetry": "Ag", "relative_intensity": null, "raman_active": true, "kinetic_energy": "F 92%"}, {"frequency_cm-1": 204, "symmetry": "Au", "relative_intensity": 45, "raman_active": false, "kinetic_energy": "F 72%, Co 27%"}, {"frequency_cm-1": 209, "symmetry": "Au", "relative_intensity": 7, "raman_active": false, "kinetic_energy": "F 61%, Co 37%"}, {"frequency_cm-1": 217, "symmetry": "Ag", "relative_intensity": null, "raman_active": true, "kinetic_energy": "F 92%"}, {"frequency_cm-1": 228, "symmetry": "Au", "relative_intensity": 9, "raman_active": false, "kinetic_energy": "Co 54%, F 37%"}, {"frequency_cm-1": 236, "symmetry": "Au", "relative_intensity": 68, "raman_active": false, "kinetic_energy": "F 75%, Co 25%"}, {"frequency_cm-1": 249, "symmetry": "Ag", "relative_intensity": null, "raman_active": true, "kinetic_energy": "F 99%"}, {"frequency_cm-1": 259, "symmetry": "Au", "relative_intensity": 42, "raman_active": false, "kinetic_energy": "F 69%, Co 27%"}, {"frequency_cm-1": 260, "symmetry": "Ag", "relative_intensity": null, "raman_active": true, "kinetic_energy": "F 94%", "motion": "stretches Sn–F"}, {"frequency_cm-1": 280, "symmetry": "Ag", "relative_intensity": null, "raman_active": true, "kinetic_energy": "F 97%", "motion": "stretches Sn–F"}, {"frequency_cm-1": 281, "symmetry": "Au", "relative_intensity": 31, "raman_active": false, "kinetic_energy": "F 49%, Co 49%", "motion": "stretches Co–F"}, {"frequency_cm-1": 294, "symmetry": "Au", "relative_intensity": 73, "raman_active": false, "kinetic_energy": "F 53%, Co 43%", "motion": "stretches Co–F"}, {"frequency_cm-1": 319, "symmetry": "Ag", "relative_intensity": null, "raman_active": true, "kinetic_energy": "F 99%", "motion": "stretches Co–F"}, {"frequency_cm-1": 330, "symmetry": "Au", "relative_intensity": 46, "raman_active": false, "kinetic_energy": "Co 51%, F 48%", "motion": "stretches Co–F"}, {"frequency_cm-1": 331, "symmetry": "Au", "relative_intensity": 20, "raman_active": false, "kinetic_energy": "F 84%, Co 16%", "motion": "stretches Co–F"}, {"frequency_cm-1": 341, "symmetry": "Ag", "relative_intensity": null, "raman_active": true, "kinetic_energy": "F 98%", "motion": "stretches Co–F and Sn–F"}, {"frequency_cm-1": 388, "symmetry": "Au", "relative_intensity": 100, "raman_active": false, "kinetic_energy": "F 86%", "motion": "stretches Co–F"}, {"frequency_cm-1": 393, "symmetry": "Au", "relative_intensity": 70, "raman_active": false, "kinetic_energy": "F 89%", "motion": "stretches Co–F and Sn–F"}, {"frequency_cm-1": 426, "symmetry": "Ag", "relative_intensity": null, "raman_active": true, "kinetic_energy": "F 95%", "motion": "stretches Sn–F and Co–F"}, {"frequency_cm-1": 441, "symmetry": "Au", "relative_intensity": 42, "raman_active": false, "kinetic_energy": "F 82%, Co 18%", "motion": "stretches Co–F"}, {"frequency_cm-1": 482, "symmetry": "Ag", "relative_intensity": null, "raman_active": true, "kinetic_energy": "F 100%", "motion": "stretches Co–F"}]}, "structure": {"cell": {"a": 5.039, "b": 5.478, "c": 6.694, "alpha": 72.63, "beta": 70.98, "gamma": 90.05}, "sites": [["Co", "1a", 0, 0, 0], ["Co", "1e", 0.5, 0.5, 0], ["Sn", "2i", 0.2304, 0.7338, 0.5675], ["F", "2i", 0.0199, 0.976, 0.3088], ["F", "2i", 0.1814, 0.4549, 0.3034], ["F", "2i", 0.2385, 0.3499, 0.8739], ["F", "2i", 0.3431, 0.8256, 0.8752]], "relaxed_in": "r²SCAN+U (U = 2.3 eV on Co)", "starting_structure": "a calculated one from the Alexandria database"}, "ground_state": {"method": "r²SCAN+U", "program": "dft", "energy_above_hull_meV_per_atom": 24, "magnetic_order": "antiferromagnetic"}, "notes_on_the_results": {"notes": ["The Born charges, as means over directions and each element's atoms, are 2.36 for Co, 3.12 for Sn and −1.37 for F. A line's dipole needn't follow from the mean Born charges, since their principal values run from 1.86 to 2.76 for Co and from −2.28 to −0.59 for F."]}, "run_times": {"this_property": ["r²SCAN+U finite-difference Γ-point phonons with their ground state (24 atoms, 32 k-points, spin-polarised): 23 min on 16 vCPUs (Intel Xeon).", "r²SCAN+U single point with Berry-phase polarisation, 37 runs (24 atoms, 50 k-points, spin-polarised): 17 s to 1.7 min each on 16 vCPUs (Intel Xeon), summing to 35 min.", "HSE06 single point (24 atoms, 9 k-points, spin-polarised): 11 min on 16 vCPUs (Intel Xeon).", "HSE06 DFPT permittivity and Born charges with their ground state (24 atoms, 9 k-points, further k-points of its own for the field's response, spin-polarised): 6.7 min on 16 vCPUs (Intel Xeon).", "Together these used 20 vCPU-hours."]}}